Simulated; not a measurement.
{"formula": "Ti3Ir2Zn", "space_group": "P4/mmm", "property": "orbital make-up of the electronic states", "method": {"name": "r²SCAN, with Löwdin's projections of the states", "program": "our DFT code", "known_error": "In our tests on 61 crystals, our DFT code and VASP agreed within 0.05 eV on a centre and 1 point on a share nine times in ten, but another choice of orbitals often changes a share by 10 to 60% of itself, and typically moves a centre by 0.1 eV, or by 0.3 for an early metal's d and 0.7 for a metal's p."}, "notes": ["Our DFT code projects the states on free atoms' orbitals, made orthogonal by Löwdin's method, and our own script averages over energy, so counts and shares are approximate.", "A shell's centre is the mean energy of the middle 80% of its filled states, over all its element's atoms, and its marks are the means around their 10% and 90% points. Its count includes its share of the bonds, so a formally empty shell has one too.", "In our tests against measurement (in arXiv:1505.05245 and arXiv:2007.11150), r²SCAN put the d states of Zn and Cd 1.6 to 3.2 eV too high.", "Energies are from the Fermi level, and states are counted down to −12 eV, or −17 for Ti 3d and Zn 3d. A shell may have gaps between its marks, so its centre is a mean and needn't be a level. Weight in a distant band can pull a mark far out, and the centre too.", "Densities of states are of both spins, and are converged to about 5%, except beside narrow peaks and in dips. Those at the Fermi level are averaged over about 0.1 eV, so beside a steep edge they take in its tail.", "The rest of the states lies in shells that aren't named, such as most elements' outer s, or in no orbital, as between the atoms. Most metals' empty p shells aren't projected on, so their neighbours' counts and shares take in part of that weight.", "These states are calculated without spin–orbit coupling, which would split Ir 5d."], "values": {"filled_shells": {"Ti 3d": {"electrons_per_atom": 3.0, "centre_eV": -2.65, "lower_mark_eV": -5.4, "upper_mark_eV": -0.4}, "Ir 5d": {"electrons_per_atom": 8.0, "centre_eV": -3.88, "lower_mark_eV": -5.5, "upper_mark_eV": -1.9}, "Zn 3d": {"electrons_per_atom": 9.9, "centre_eV": -7.61, "lower_mark_eV": -7.8, "upper_mark_eV": -7.3}}, "states_at_the_fermi_level_per_eV_per_atom": 0.88, "mean_states_per_eV_per_atom_in_ranges_from_the_fermi_level": {"−1.5 to 0 eV": 0.55, "−0.3 to 0 eV": 0.77, "0 to 0.3 eV": 1.13, "0 to 1.5 eV": 1.5}, "shares_at_the_fermi_level_percent": {"Ti 3d": 63, "Ir 5d": 26, "the rest": 10}, "states_at_the_fermi_level_per_eV_per_atom_of_its_element": {"Ti 3d": 1.11, "Ir 5d": 0.69, "Zn 3d": 0.017}}, "structure": {"cell": {"a": 3.174, "c": 8.937}, "sites": [["Ti", "1a", 0, 0, 0], ["Ti", "2g", 0, 0, 0.3292], ["Ir", "2h", 0.5, 0.5, 0.1667], ["Zn", "1d", 0.5, 0.5, 0.5]], "relaxed_in": "r²SCAN", "starting_structure": "a calculated one from the Alexandria database"}, "ground_state": {"method": "r²SCAN", "program": "our DFT code", "energy_above_hull_meV_per_atom": 72, "magnetic_order": "none"}, "notes_on_the_results": {"notes": ["Within 1.5 eV of the Fermi level the density of states, per eV and atom and averaged over about 0.1 eV, is highest (1.93) at +0.55 eV. Within 1.5 eV of the Fermi level it is lowest (0.26) at −0.55 eV."]}, "run_times": {"this_property": ["Our DFT code, r²SCAN single point with density of states (6 atoms, 484 k-points, 3,528-point k-mesh for the density of states): 49 s on 4 vCPUs (Intel Xeon)."]}}